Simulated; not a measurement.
{"material": "amorphous SiO₂/largely crystalline HfO₂ with an oxide layer of 50% Hg and 50% Sn", "family": "dipole layers between amorphous silica and largely crystalline hafnia", "design": {"dopant": "Hg", "codopant": "Sn", "share": 50}, "added_cations_1e14_per_cm2": {"Hg": 3.63, "Sn": 3.63}, "method": "Learned potentials made this structure. NEP89 quenched the two films, and PET-MAD relaxed them, and then, with every mass set to 25 u, melted the middle of the stack at 5000 K, held it at 3200 K for 4.5 ps, cooled it to 1400 K in 9 ps and then to 100 K, and relaxed it. r²SCAN at 500 eV (PAW, Γ point, dipole correction) then relaxed it for up to 12 steps, towards 0.12 eV/Å. Atoms tagged 0 stayed where the potentials put them, and those tagged 2 moved as one body. The undoped stacks' and crystalline oxides' values were calculated beforehand in the DFT code, with the same PAW files. A threshold shift is the vacuum step of a blank, which is the same stack with a layer of HfO₂, less this stack's.", "check_against_measurements": "This method missed its check: for six elements, differences between mean shifts were 0.32 V off, where 0.25 was allowed and predicting no change gives 0.44. That supports a large change's direction, and not its size. The other quantities are unchecked. No measured shift was compared for Hg. No measured shift was compared for Sn.", "limits": "There is no silicon channel, gate metal or fixed charge, and the layer was put at the interface by hand. The potentials have no explicit long-range electrostatics. PET-MAD's energies favour large dipoles more than r²SCAN's do, so it probably exaggerates differences between layers. The slab's free faces can set its gap. The melt's height is fixed by an assumed volume for each oxide, which the added thickness mostly repeats.", "note": "This is one small glass. Its step scatters from glass to glass by 0.6 to 1.2 V, depending on the layer, so only the mean of many is a prediction. A state's shares are as the DFT code divides it among the atoms, and another division would give other shares.", "zero_of_the_shifts": "The blank only adds HfO₂ to HfO₂, which should shift nothing, yet its vacuum step lies 0.26 ± 0.05 V from that of the stack with no layer, for an unknown cause. So the zero of these shifts is unsure by about that much, and those from the blank were mostly more negative than the measured ones.", "threshold_shift_of_all_cells_V": {"mean": -0.387, "standard_error": 0.074, "cells": 104, "mean_from_the_stack_with_no_layer": -0.126}, "r2SCAN": {"vacuum_step_hafnia_less_silica_eV": -1.344, "slab_gap_eV": 2.207, "highest_filled_state_shares": {"Si": 0.01, "O": 0.94, "Hf": 0.03, "Hg": 0.02, "Sn": 0.0}, "lowest_empty_state_shares": {"Si": 0.02, "O": 0.5, "Hf": 0.04, "Hg": 0.38, "Sn": 0.06}, "threshold_shift_V": -0.262, "largest_force_left_eV_per_angstrom": 0.481, "dopants": {"Hg": {"effective_coordination_number": 2.54, "oxygen_bond_angstrom": 2.219, "share_of_its_oxygens_on_Si": 0.55, "share_of_its_oxygens_on_Hf": 0.55}, "Sn": {"effective_coordination_number": 5.25, "oxygen_bond_angstrom": 2.046, "share_of_its_oxygens_on_Si": 0.5, "share_of_its_oxygens_on_Hf": 0.6}}, "Si_O_Si_bridges": 37, "oxygens_on_one_Si": 22, "O_O_bonds": 1}, "structure_from_the_learned_potentials": {"cell_angstrom": [10.5, 10.5, 30.0], "elements": "Si Si O O Si O O Si O Si Si Si O O O O Si Si O O O O Si O O O O O Si O Si O O O O O Si O Si O Si O O O O O O O O O Si O Si Si Si Si O Si O O O O O Si Si O O O O O O Si O Hf O Hf O O O O O O O O O Hf O Hf Hf O O O O O O Hf Hf O Hf Hf O O O O O O Hf Hf O Hf Hf Hf O O Hf O Hf O O Hf O Hf O O Hf Hf O Hf O O O O O O Hf O O O O Hf O Hf O O Hg Sn O O O O Hg Sn Hg O O O Hg O O Sn O O O Sn", "tags": "01100001000110100010110101011010010101101011100000010111000111101101010122212111112121121221121211112112222111212221222222221211222111221122111111111111111111111111", "positions_angstrom": [[4.136, 7.156, 6.63], [3.171, 7.054, 17.012], [5.243, 3.301, 13.921], [8.192, 3.64, 8.948], [0.783, 10.255, 6.282], [3.46, 0.611, 9.314], [5.888, 6.121, 8.849], [4.954, 4.552, 12.923], [10.328, 5.417, 8.227], [1.398, 2.364, 6.776], [1.23, 7.497, 6.201], [7.724, 5.826, 12.508], [9.95, 9.141, 11.513], [1.045, 3.868, 6.352], [10.374, 1.335, 12.832], [9.166, 0.664, 9.147], [3.33, 0.616, 7.707], [4.938, 7.411, 9.246], [1.576, 7.373, 17.546], [4.761, 0.127, 7.168], [0.059, 6.605, 12.164], [8.554, 4.91, 16.519], [5.347, 4.935, 7.827], [4.257, 7.426, 10.678], [4.253, 4.158, 8.736], [8.777, 3.136, 18.392], [7.31, 9.97, 7.383], [1.466, 7.173, 10.037], [9.54, 7.583, 11.414], [4.71, 5.647, 6.511], [8.58, 3.513, 10.571], [0.608, 2.029, 8.157], [0.932, 1.259, 5.647], [2.83, 2.704, 10.579], [3.703, 7.352, 8.189], [2.784, 5.253, 10.701], [5.804, 9.42, 7.452], [2.718, 0.288, 11.965], [7.711, 4.219, 17.673], [8.168, 1.87, 7.002], [10.399, 1.643, 9.531], [9.794, 10.191, 6.878], [3.54, 5.505, 16.702], [8.101, 2.416, 11.704], [2.494, 7.482, 12.411], [0.265, 6.257, 5.758], [1.03, 7.616, 7.831], [5.348, 8.243, 6.383], [2.071, 10.156, 7.3], [5.714, 8.797, 8.955], [7.937, 3.423, 7.375], [10.122, 2.99, 10.354], [8.584, 0.428, 7.625], [2.601, 1.117, 10.577], [3.749, 4.017, 10.3], [2.746, 6.866, 10.927], [6.418, 3.913, 7.198], [10.377, 4.962, 6.665], [2.784, 7.264, 5.773], [4.958, 3.986, 11.351], [1.004, 0.747, 10.321], [8.201, 4.929, 11.203], [8.556, 5.51, 13.808], [0.256, 6.779, 8.996], [8.785, 1.761, 13.083], [8.021, 7.358, 11.989], [2.973, 2.084, 7.077], [9.457, 7.274, 9.786], [0.846, 8.879, 5.431], [10.342, 5.783, 19.026], [8.918, 4.305, 6.42], [8.291, 8.755, 17.262], [3.457, 0.271, 24.505], [10.077, 7.269, 23.041], [5.943, 2.02, 22.741], [8.834, 5.6, 20.4], [5.94, 5.519, 22.749], [7.161, 7.602, 17.36], [9.414, 8.548, 16.14], [6.225, 3.877, 17.129], [0.613, 4.129, 12.833], [3.532, 5.212, 13.336], [0.691, 9.017, 22.749], [9.976, 3.823, 20.851], [0.689, 5.52, 22.755], [1.545, 5.857, 13.352], [4.593, 3.723, 20.986], [2.164, 2.02, 24.133], [4.284, 3.9, 17.675], [8.705, 3.768, 24.51], [8.666, 2.025, 22.546], [2.981, 7.919, 15.629], [7.524, 5.344, 18.874], [3.419, 2.026, 22.549], [9.629, 0.181, 20.921], [10.076, 3.769, 23.038], [0.578, 3.878, 18.472], [4.706, 7.234, 20.85], [0.688, 7.769, 19.387], [9.035, 2.063, 20.228], [5.941, 9.018, 22.746], [3.958, 10.287, 18.401], [5.384, 2.057, 18.619], [3.417, 9.017, 22.553], [3.455, 3.769, 24.508], [8.663, 5.518, 22.553], [2.163, 5.518, 24.138], [3.799, 9.026, 20.149], [7.475, 7.217, 20.498], [8.154, 9.217, 20.49], [2.162, 9.018, 24.137], [2.062, 0.713, 18.222], [8.705, 0.272, 24.5], [8.704, 7.269, 24.512], [7.412, 9.018, 24.134], [9.903, 7.4, 20.941], [10.08, 0.27, 23.033], [6.264, 3.768, 24.559], [3.414, 5.518, 22.552], [7.414, 2.02, 24.13], [3.454, 7.268, 24.506], [4.829, 0.27, 23.035], [6.266, 0.271, 24.559], [1.014, 3.768, 24.565], [3.506, 5.49, 20.439], [7.412, 5.518, 24.136], [2.992, 2.31, 17.379], [5.78, 2.174, 20.547], [1.016, 0.27, 24.56], [1.014, 7.271, 24.569], [6.264, 7.27, 24.562], [0.509, 3.748, 16.587], [1.199, 10.223, 16.788], [7.398, 3.245, 20.639], [4.826, 3.769, 23.034], [8.666, 9.015, 22.551], [6.081, 9.023, 19.506], [4.945, 5.313, 19.033], [0.692, 2.021, 22.746], [4.826, 7.267, 23.035], [4.716, 0.276, 20.934], [9.714, 4.494, 15.033], [0.613, 6.448, 14.986], [2.233, 7.09, 20.338], [1.04, 1.481, 15.199], [0.873, 8.365, 15.756], [7.352, 0.666, 19.906], [1.851, 9.556, 19.596], [6.142, 5.666, 12.85], [9.149, 8.826, 18.738], [6.296, 9.918, 13.52], [6.115, 6.977, 18.956], [4.151, 8.554, 13.624], [8.03, 0.412, 13.488], [2.486, 4.381, 19.086], [4.149, 7.652, 18.203], [3.351, 2.561, 14.453], [7.44, 10.185, 17.078], [1.139, 3.864, 14.161], [5.952, 0.151, 18.29], [0.574, 1.906, 19.068], [8.952, 2.784, 14.332], [1.224, 9.49, 14.155], [0.807, 10.171, 12.395]]}, "structure_after_r2SCAN": {"cell_angstrom": [10.5, 10.5, 30.0], "elements": "Si Si O O Si O O Si O Si Si Si O O O O Si Si O O O O Si O O O O O Si O Si O O O O O Si O Si O Si O O O O O O O O O Si O Si Si Si Si O Si O O O O O Si Si O O O O O O Si O Hf O Hf O O O O O O O O O Hf O Hf Hf O O O O O O Hf Hf O Hf Hf O O O O O O Hf Hf O Hf Hf Hf O O Hf O Hf O O Hf O Hf O O Hf Hf O Hf O O O O O O Hf O O O O Hf O Hf O O Hg Sn O O O O Hg Sn Hg O O O Hg O O Sn O O O Sn", "tags": "01100001000110100010110101011010010101101011100000010111000111101101010122212111112121121221121211112112222111212221222222221211222111221122111111111111111111111111", "positions_angstrom": [[4.136, 7.156, 6.63], [3.043, 6.728, 17.028], [5.099, 2.986, 13.706], [8.192, 3.64, 8.948], [0.783, 10.255, 6.282], [3.46, 0.611, 9.314], [5.888, 6.121, 8.849], [4.923, 4.402, 12.887], [10.328, 5.417, 8.227], [1.398, 2.364, 6.776], [1.23, 7.497, 6.201], [7.737, 5.615, 12.588], [10.022, 8.914, 11.643], [1.045, 3.868, 6.352], [10.419, 1.112, 12.794], [9.166, 0.664, 9.147], [3.33, 0.616, 7.707], [4.938, 7.411, 9.246], [1.444, 7.053, 17.518], [4.761, 0.127, 7.168], [0.079, 6.303, 12.135], [8.604, 4.524, 16.535], [5.347, 4.935, 7.827], [4.234, 7.39, 10.679], [4.253, 4.158, 8.736], [8.663, 2.747, 18.434], [7.31, 9.97, 7.383], [1.469, 7.162, 10.041], [9.58, 7.37, 11.482], [4.71, 5.647, 6.511], [8.586, 3.421, 10.561], [0.608, 2.029, 8.157], [0.932, 1.259, 5.647], [2.81, 2.672, 10.593], [3.703, 7.352, 8.189], [2.747, 5.206, 10.77], [5.804, 9.42, 7.452], [2.754, 0.203, 11.952], [7.676, 3.88, 17.655], [8.168, 1.87, 7.002], [10.428, 1.604, 9.53], [9.794, 10.191, 6.878], [3.455, 5.183, 16.731], [8.153, 2.294, 11.705], [2.433, 7.377, 12.463], [0.265, 6.257, 5.758], [1.03, 7.616, 7.831], [5.348, 8.243, 6.383], [2.071, 10.156, 7.3], [5.714, 8.797, 8.955], [7.937, 3.423, 7.375], [10.141, 2.949, 10.363], [8.584, 0.428, 7.625], [2.597, 1.076, 10.585], [3.717, 3.988, 10.283], [2.723, 6.834, 10.958], [6.418, 3.913, 7.198], [10.377, 4.962, 6.665], [2.784, 7.264, 5.773], [4.965, 3.972, 11.292], [1.015, 0.679, 10.303], [8.15, 4.8, 11.226], [8.554, 5.153, 13.856], [0.256, 6.779, 8.996], [8.822, 1.507, 13.01], [8.086, 7.166, 12.154], [2.973, 2.084, 7.077], [9.45, 7.184, 9.84], [0.846, 8.879, 5.431], [10.251, 5.417, 19.055], [8.918, 4.305, 6.42], [8.144, 8.41, 17.263], [3.256, -0.099, 24.524], [9.876, 6.898, 23.06], [5.742, 1.649, 22.76], [8.713, 5.27, 20.42], [5.74, 5.148, 22.768], [7.014, 7.249, 17.332], [9.294, 8.245, 16.151], [6.166, 3.552, 17.134], [0.531, 3.906, 13.092], [3.581, 5.133, 13.39], [0.491, 8.647, 22.768], [9.789, 3.448, 20.844], [0.489, 5.15, 22.774], [1.58, 5.617, 13.348], [4.373, 3.363, 20.993], [1.963, 1.65, 24.152], [4.23, 3.59, 17.743], [8.505, 3.398, 24.529], [8.466, 1.654, 22.565], [2.896, 7.618, 15.645], [7.463, 5.002, 18.853], [3.219, 1.656, 22.568], [9.414, -0.168, 20.922], [9.876, 3.399, 23.057], [0.434, 3.47, 18.522], [4.531, 6.862, 20.872], [0.532, 7.401, 19.373], [8.758, 1.719, 20.309], [5.741, 8.648, 22.765], [3.86, 9.912, 18.336], [5.102, 1.724, 18.633], [3.217, 8.647, 22.572], [3.254, 3.398, 24.527], [8.463, 5.148, 22.572], [1.962, 5.148, 24.157], [3.652, 8.635, 20.137], [7.313, 6.84, 20.515], [7.975, 8.844, 20.516], [1.962, 8.647, 24.156], [1.995, 0.325, 18.182], [8.505, -0.099, 24.519], [8.503, 6.899, 24.53], [7.211, 8.647, 24.153], [9.742, 7.062, 20.936], [9.879, -0.101, 23.052], [6.064, 3.397, 24.578], [3.214, 5.148, 22.57], [7.213, 1.65, 24.149], [3.254, 6.898, 24.525], [4.629, -0.101, 23.054], [6.066, -0.099, 24.578], [0.814, 3.397, 24.584], [3.35, 5.14, 20.461], [7.211, 5.147, 24.155], [2.969, 1.948, 16.948], [5.502, 1.794, 20.582], [0.816, -0.1, 24.578], [0.813, 6.901, 24.588], [6.063, 6.899, 24.581], [0.389, 3.153, 16.642], [0.994, 9.946, 16.804], [7.143, 2.843, 20.658], [4.625, 3.398, 23.053], [8.465, 8.645, 22.57], [5.936, 8.649, 19.511], [4.856, 4.961, 19.091], [0.491, 1.65, 22.765], [4.626, 6.896, 23.054], [4.522, -0.104, 20.922], [9.814, 4.206, 15.011], [0.566, 6.193, 14.968], [2.071, 6.728, 20.317], [0.261, 1.134, 15.334], [0.76, 8.095, 15.739], [7.137, 0.306, 19.896], [1.735, 9.195, 19.502], [6.161, 5.459, 12.965], [8.971, 8.45, 18.746], [6.427, 9.462, 13.46], [6.004, 6.624, 18.95], [4.349, 8.06, 13.92], [8.023, 0.176, 13.344], [2.401, 3.959, 19.044], [4.001, 7.288, 18.245], [3.748, 2.369, 15.064], [7.293, 9.845, 17.085], [1.312, 3.607, 14.328], [5.821, -0.19, 18.314], [0.669, 1.552, 19.073], [9.024, 2.4, 14.406], [1.025, 9.46, 14.287], [0.927, 9.973, 12.392]]}, "run_times": ["melt and quench of 2 cells with the learned potential PET-MAD, 64 runs (164 atoms): 2,399 to 5,592 s each on 4 vCPUs (AMD EPYC, Intel Xeon).", "r²SCAN relaxation, 123 runs (164 atoms): 128 to 1,615 s each on 16 vCPUs (AMD EPYC, Intel Xeon).", "HSE06 single point, 4 runs (164 atoms): 412 to 1,012 s each on 16 vCPUs (AMD EPYC, Intel Xeon)."]}